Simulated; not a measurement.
{"formula": "Cu2WO5", "space_group": "C2/m", "property": "orbital make-up of the electronic states", "method": {"name": "r²SCAN, with Löwdin's projections of the states", "program": "our DFT code", "known_error": "In our tests on 61 crystals, our DFT code and VASP agreed within 0.05 eV on a centre and 1 point on a share nine times in ten, but another choice of orbitals often changes a share by 10 to 60% of itself, and typically moves a centre by 0.1 eV, or by 0.3 for an early metal's d and 0.7 for a metal's p."}, "notes": ["Our DFT code projects the states on free atoms' orbitals, made orthogonal by Löwdin's method, and our own script averages over energy, so counts and shares are approximate.", "A shell's centre is the mean energy of the middle 80% of its filled states, over all its element's atoms, and its marks are the means around their 10% and 90% points. Its count includes its share of the bonds, so a formally empty shell has one too.", "What a shell has below the lowest energy that is counted, as in the 2s bands of N, O and F, is left out, so its count can be short.", "Energies are from the valence-band top, and states are counted down to −12 eV. A shell may have gaps between its marks, so its centre is a mean and needn't be a level. Weight in a distant band can pull a mark far out, and the centre too.", "The shares of the highest filled and the lowest empty state are means over any states that are degenerate with them. Those within 0.3 eV can differ, since a flatter band nearby can outweigh that state.", "The rest of the states lies in shells that aren't named, such as most elements' outer s, or in no orbital, as between the atoms. Most metals' empty p shells aren't projected on, so their neighbours' counts and shares take in part of that weight.", "These states are calculated without spin–orbit coupling, which would split W 5d.", "The remaining notes are on the crystal's structure and ground state.", "r²SCAN can choose the wrong magnetic order, or give one to a crystal that really has none."], "caution": "The crystal's structure or ground state is in some doubt; see the notes after the results.", "structure": {"cell": {"a": 9.528, "b": 6.509, "c": 8.098, "beta": 121.19}, "sites": [["Cu", "4e", 0.25, 0.25, 0], ["Cu", "4i", 0.0577, 0, 0.198], ["W", "4i", 0.4089, 0, 0.6898], ["O", "4i", 0.1545, 0, 0.034], ["O", "4i", 0.2571, 0, 0.4403], ["O", "4i", 0.3198, 0, 0.8324], ["O", "8j", 0.0364, 0.275, 0.7511]], "relaxed_in": "r²SCAN", "starting_structure": "a calculated one from the Open Quantum Materials Database"}, "values": {"filled_shells": {"Cu 3d": {"electrons_per_atom": 9.2, "centre_eV": -2.13, "lower_mark_eV": -4.9, "upper_mark_eV": -0.7}, "W 5d": {"electrons_per_atom": 3.2, "centre_eV": -5.32, "lower_mark_eV": -6.6, "upper_mark_eV": -2.7}, "O 2p": {"electrons_per_atom": 4.9, "centre_eV": -3.94, "lower_mark_eV": -6.2, "upper_mark_eV": -1.3}}, "shares_within_0.3_eV_of_the_valence_band_top_percent": {"Cu 3d": 52, "O 2p": 42, "W 5d": 1, "the rest": 5}, "shares_within_0.3_eV_of_the_conduction_band_bottom_percent": {"Cu 3d": 61, "O 2p": 28, "W 5d": 4, "the rest": 7}, "shares_of_the_highest_filled_state_percent": {"Cu 3d": 50, "O 2p": 45, "W 5d": 1, "the rest": 5}, "shares_of_the_lowest_empty_state_percent": {"Cu 3d": 66, "O 2p": 23, "W 5d": 4, "the rest": 7}}, "ground_state": {"method": "r²SCAN", "program": "our DFT code", "energy_above_hull_meV_per_atom": 69, "magnetic_order": "antiferromagnetic"}, "notes_on_the_results": {"notes": ["The remaining notes are on the crystal's structure and ground state.", "In its magnetic order, a distortion shifts atoms by up to 0.02 Å, which is averaged out in the structure that is given.", "Without a U, the gap in r²SCAN of a compound with moments on an open d shell can be several times too narrow."]}, "run_times": {"this_property": ["Our DFT code, r²SCAN single point with density of states (32 atoms, 48 k-points, 504-point k-mesh for the density of states, spin-polarised): 4.1 min on 16 vCPUs (AMD EPYC)."]}}